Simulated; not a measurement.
{"formula": "Sc6Bi5Sb", "space_group": "C2/m", "property": "orbital make-up of the electronic states", "method": {"name": "r²SCAN+rVV10, with Löwdin's projections of the states", "program": "our DFT code", "known_error": "In our tests on 61 crystals, our DFT code and VASP agreed within 0.05 eV on a centre and 1 point on a share nine times in ten, but another choice of orbitals often changes a share by 10 to 60% of itself, and typically moves a centre by 0.1 eV, or by 0.3 for an early metal's d and 0.7 for a metal's p."}, "notes": ["Our DFT code projects the states on free atoms' orbitals, made orthogonal by Löwdin's method, and our own script averages over energy, so counts and shares are approximate.", "A shell's centre is the mean energy of the middle 80% of its filled states, over all its element's atoms, and its marks are the means around their 10% and 90% points. Its count includes its share of the bonds, so a formally empty shell has one too.", "Energies are from the Fermi level, and states are counted down to −17 eV. A shell may have gaps between its marks, so its centre is a mean and needn't be a level. Weight in a distant band can pull a mark far out, and the centre too.", "Densities of states are of both spins, and are converged to about 5%, except beside narrow peaks and in dips. Those at the Fermi level are averaged over about 0.1 eV, so beside a steep edge they take in its tail.", "The rest of the states lies in shells that aren't named, such as most elements' outer s, or in no orbital, as between the atoms. Most metals' empty p shells aren't projected on, so their neighbours' counts and shares take in part of that weight.", "The d shell of Sc is wide enough to take in part of the neighbours' states, so its weight in the filled states and at the Fermi level can be too high.", "These states are calculated without spin–orbit coupling, which would split Bi 6p and Sb 5p."], "structure": {"cell": {"a": 7.302, "b": 12.642, "c": 7.307, "beta": 109.45}, "sites": [["Sc", "4i", 0.2541, 0, 0.749], ["Sc", "8j", 0.2468, 0.3354, 0.7471], ["Bi", "2a", 0, 0, 0], ["Bi", "4g", 0, 0.3317, 0], ["Bi", "4h", 0, 0.1663, 0.5], ["Sb", "2d", 0, 0.5, 0.5]], "relaxed_in": "r²SCAN+rVV10", "starting_structure": "a calculated one from the Alexandria database"}, "values": {"filled_shells": {"Sc 3d": {"electrons_per_atom": 1.8, "centre_eV": -2.15, "lower_mark_eV": null, "upper_mark_eV": -0.9}, "Bi 6s": {"electrons_per_atom": 1.7, "centre_eV": -11.05, "lower_mark_eV": -11.6, "upper_mark_eV": -10.0}, "Bi 6p": {"electrons_per_atom": 4.0, "centre_eV": -2.53, "lower_mark_eV": -4.1, "upper_mark_eV": -1.2}, "Sb 5s": {"electrons_per_atom": 1.6, "centre_eV": -9.57, "lower_mark_eV": -9.6, "upper_mark_eV": -8.4}, "Sb 5p": {"electrons_per_atom": 4.0, "centre_eV": -2.72, "lower_mark_eV": -4.2, "upper_mark_eV": -1.4}}, "states_at_the_fermi_level_per_eV_per_atom": 0.15, "mean_states_per_eV_per_atom_in_ranges_from_the_fermi_level": {"−1.5 to 0 eV": 0.36, "−0.3 to 0 eV": 0.13, "0 to 0.3 eV": 0.18, "0 to 1.5 eV": 0.68}, "shares_at_the_fermi_level_percent": {"Sc 3d": 71, "Bi 6p": 21, "Sb 5p": 3, "the rest": 4}, "states_at_the_fermi_level_per_eV_per_atom_of_its_element": {"Sc 3d": 0.22, "Bi 6s": 0.001, "Bi 6p": 0.078, "Sb 5s": 0.001, "Sb 5p": 0.064}}, "ground_state": {"method": "r²SCAN+rVV10", "program": "our DFT code", "energy_above_hull_meV_per_atom": 7, "magnetic_order": "none"}, "notes_on_the_results": {"notes": ["Part of Sc 3d lies far down, among the s bands, which pull its lower mark down to −6.3 eV, so that isn't given as a value.", "Within 1.5 eV of the Fermi level the density of states, per eV and atom and averaged over about 0.1 eV, is highest (1.88) at the upper end of that range. Within 1.5 eV of the Fermi level it is lowest (0.12) at −0.30 eV."]}, "run_times": {"this_property": ["Our DFT code, r²SCAN+rVV10 single point with density of states (12 atoms, 180 k-points, 1,210-point k-mesh for the density of states): 65 s on 16 vCPUs (AMD EPYC)."]}}